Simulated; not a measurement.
{"formula": "Co4(C2O4)(PO4)2·2H2O", "space_group": "P2_1/c", "property": "orbital make-up of the electronic states", "method": {"name": "r²SCAN+U+rVV10 (U = 2.3 eV on Co), with Löwdin's projections of the states", "program": "our DFT code", "known_error": "In our tests on eleven compounds of Cr to Ni, VASP's U, which acts on other orbitals than our DFT code's, gave the d states 1 to 9 points more of the valence edge, in one made the lowest empty state another band's, and moved the d states' centre up by up to 0.4 eV and the anion's p down by up to 0.6 in the five where those were compared, while another choice of orbitals often changes a share by 10 to 60% of itself."}, "notes": ["Our DFT code projects the states on free atoms' orbitals, made orthogonal by Löwdin's method, and our own script averages over energy, so counts and shares are approximate.", "A shell's centre is the mean energy of the middle 80% of its filled states, over all its element's atoms, and its marks are the means around their 10% and 90% points. Its count includes its share of the bonds, so a formally empty shell has one too.", "Energies are from the valence-band top, and states are counted down to −12 eV. A shell may have gaps between its marks, so its centre is a mean and needn't be a level. Weight in a distant band can pull a mark far out, and the centre too.", "The U lowers the filled states of the shell that it acts on and raises the empty ones, so these figures depend on its size.", "The shares of the highest filled and the lowest empty state are means over any states that are degenerate with them. Those within 0.3 eV can differ, since a flatter band nearby can outweigh that state.", "The rest of the states lies in shells that aren't named, such as most elements' outer s, or in no orbital, as between the atoms. Most metals' empty p shells aren't projected on, so their neighbours' counts and shares take in part of that weight.", "The remaining notes are on the crystal's structure and ground state.", "In our tests on oxides, the gap in r²SCAN with a U missed measured ones by 0.5 eV on average, and was about as often too wide as too narrow.", "r²SCAN+U+rVV10 can choose the wrong magnetic order, or give one to a crystal that really has none."], "caution": "Some of these results are doubtful; see the notes after them.", "values": {"filled_shells": {"Co 3d": {"electrons_per_atom": 7.2, "centre_eV": -2.42, "lower_mark_eV": -5.3, "upper_mark_eV": -0.3}, "H 1s": {"electrons_per_atom": 0.4, "centre_eV": -7.72, "lower_mark_eV": -8.7, "upper_mark_eV": -4.7}, "C 2p": {"electrons_per_atom": 1.8, "centre_eV": -7.25, "lower_mark_eV": -11.7, "upper_mark_eV": -3.3}, "P 3p": {"electrons_per_atom": 1.0, "centre_eV": -5.92, "lower_mark_eV": -7.2, "upper_mark_eV": -2.9}, "O 2p": {"electrons_per_atom": 5.0, "centre_eV": -4.08, "lower_mark_eV": -7.8, "upper_mark_eV": -1.3}}, "shares_within_0.3_eV_of_the_valence_band_top_percent": {"Co 3d": 66, "O 2p": 32, "the rest": 1}, "shares_within_0.3_eV_of_the_conduction_band_bottom_percent": {"O 2p": 35, "C 2p": 35, "Co 3d": 25, "the rest": 5}, "shares_of_the_highest_filled_state_percent": {"Co 3d": 55, "O 2p": 43, "the rest": 1}, "shares_of_the_lowest_empty_state_percent": {"O 2p": 37, "C 2p": 37, "Co 3d": 18, "P 3p": 1, "the rest": 6}}, "structure": {"cell": {"a": 7.822, "b": 4.757, "c": 15.298, "beta": 115.88}, "sites": [["Co", "4e", 0.0678, 0.0322, 0.3603], ["Co", "4e", 0.3877, 0.5299, 0.3026], ["H", "4e", 0.1341, 0.7362, 0.5161], ["H", "4e", 0.2901, 0.5268, 0.035], ["C", "4e", 0.432, 0.1236, 0.9926], ["P", "4e", 0.188, 0.5275, 0.6867], ["O", "4e", 0.0357, 0.6387, 0.5905], ["O", "4e", 0.1444, 0.6732, 0.767], ["O", "4e", 0.1847, 0.2056, 0.6919], ["O", "4e", 0.2109, 0.6682, 0.9879], ["O", "4e", 0.3314, 0.1994, 0.9058], ["O", "4e", 0.3879, 0.6406, 0.7092], ["O", "4e", 0.4325, 0.2322, 0.0671]], "relaxed_in": "r²SCAN+U+rVV10 (U = 2.3 eV on Co)", "starting_structure": "a measured one from the Crystallography Open Database"}, "ground_state": {"method": "r²SCAN+U+rVV10", "program": "our DFT code", "energy_above_hull_meV_per_atom": 36, "magnetic_order": "antiferromagnetic"}, "notes_on_the_results": {"notes": ["What a shell has below the lowest energy that is counted, as in the 2s bands of N, O and F, is left out, so its count can be short. That limit may run through a band here, so the marks and centres of C 2p may depend on it.", "The remaining notes are on the crystal's structure and ground state.", "The electrons with a U may settle in several states, and this is the lowest that a search found in this cell."]}, "run_times": {"this_property": ["Our DFT code, r²SCAN+U+rVV10 single point with density of states (52 atoms, 72 k-points, 336-point k-mesh for the density of states, spin-polarised): 17 min on 16 vCPUs (AMD EPYC)."]}}